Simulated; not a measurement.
{"formula": "LiFe(HPO3)2", "space_group": "I-42d", "property": "magnetic ground state among collinear orders", "method": {"name": "r²SCAN+U (U = 2.5 eV on Fe)", "program": "dft", "known_error": "On oxides and halides with a U in our tests, it told rightly whether a magnet has a net moment or is an antiferromagnet in 158 of 184, missed measured ordered moments by 0.3 μB on average, and gave an order to 10 of 11 that really have none. Its competing phases and elements may have used any of our builds. Put on one zero, their energies agreed within 0.13 meV per atom in nine of ten, but about one magnetic run in fifty ended in another state."}, "notes": ["The moments are spins alone, and a site's is that within a sphere whose radius is about 0.4 of its atom's shortest bond.", "A label such as O1 counts that element's sites, in the structure's order.", "In our tests on oxides, the gap in r²SCAN with a U missed measured ones by 0.5 eV on average, and was about as often too wide as too narrow."], "caution": "Some of these results are doubtful; see the notes after them.", "values": {"magnetic_order": "antiferromagnetic", "kind_of_order_is_decided_in_this_method": true, "net_moment_μB_per_formula_unit": 0.0, "site_moments_μB": {"Fe": [4.06, -4.06], "O1": [0.07, -0.07], "O2": [0.07, -0.07], "O3": [0.06, -0.06]}, "list_of_orders": [{"order": "the ground state's order (spins opposed in none of the Fe–Fe pairs at 5.04 Å, all at 5.56 Å and none at 7.03 Å)", "energy_meV_per_magnetic_atom": -10.4}, {"order": "spins opposed in all of the Fe–Fe pairs at 5.04 Å, half at 5.56 Å and none at 7.03 Å", "energy_meV_per_magnetic_atom": -8.5}, {"order": "spins opposed in all of the Fe–Fe pairs at 5.04 Å, half at 5.56 Å and all at 7.03 Å", "energy_meV_per_magnetic_atom": -8.4}, {"order": "spins opposed in half of the Fe–Fe pairs at 5.04 Å, 1/4 at 5.56 Å and half at 7.03 Å", "energy_meV_per_magnetic_atom": -7.9}, {"order": "parallel spins", "energy_meV_per_magnetic_atom": 0}]}, "structure": {"cell": {"a": 10.606, "c": 9.981}, "sites": [["Li", "8d", 0.0619, 0.25, 0.125], ["Fe", "8d", 0.7823, 0.25, 0.125], ["H", "16e", 0.0682, 0.6195, 0.8382], ["P", "16e", 0.0534, 0.7499, 0.8486], ["O", "16e", 0.0725, 0.7121, 0.2541], ["O", "16e", 0.0777, 0.2158, 0.7999], ["O", "16e", 0.1563, 0.688, 0.4875]], "relaxed_in": "r²SCAN+U (U = 2.5 eV on Fe)", "starting_structure": "a measured one from the Crystallography Open Database"}, "ground_state": {"method": "r²SCAN+U", "program": "dft", "energy_above_hull_meV_per_atom": 43}, "notes_on_the_results": {"notes": ["By their coarse meshes of k-points, the list's energies can be several meV off.", "Spins are parallel out to 5.04 Å, and opposed in all of the Fe–Fe pairs at 5.56 Å and in all at 6.18 Å. The spins form alternating (110) layers, 3.7 Å apart.", "This is the lowest state found from nine collinear starts. The list's distances and energies, per Fe, are from rougher runs with fewer k-points, on the structure relaxed from parallel spins. With the full k-points, and relaxed only where that promised a gain, this state lies 10.4 meV per Fe below parallel spins. Relaxing this order promised next to no gain, so its structure is the one to which the parallel start relaxed. The list leaves out further states, from −6.8 up."]}}